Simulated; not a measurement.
{"material": "amorphous Al₅₅Hf₄₅ oxide", "family": "amorphous high-κ oxides", "design": {"base": "Al", "second": "Hf", "second_percent": 45, "third": null, "third_percent": 0, "fourth": null, "fourth_percent": 0, "nitrogen": 0}, "nominal_atomic_percent": {"Al": 20.18, "Hf": 16.51, "O": 63.3}, "method": "One cell of this glass, which learned potentials quenched from the melt and DFT then relaxed. One cell's values scatter about the glass's. Springs kept the hot anions from pairing. So fast a quench leaves more disorder than a real glass has, and the composition may really crystallise or unmix. VASP then calculated the cells in r²SCAN+rVV10 at one k-point, without spin. A cell counts as relaxed if no force is over 0.15 eV/Å. A learned potential proposes how the ions follow a strain or a field, and directions in which it slides are pinned. That can leave one cell's modulus a fifth too high. The moduli are Voigt's averages, an upper bound. Neighbours are counted within 1.32 times the cation's usual distance to its three nearest anions, and their means are over the cations. The mean bond length averages each kind of bond's median. The formation energy is from the elements' crystals and molecules, whose runs had their own cutoff and k-meshes, with no correction. The electrons' responses are plain r²SCAN's. The spectrum is of independent electrons on a finer mesh, with the empty bands raised by HSE06's shift. Tauc's line is fitted where α is 30,000 to 200,000 per cm, and no gap is given where it ends well below the cells' lowest transitions. The index is at 633 nm, from ε∞ in a finite field, with that spectrum's dispersion.", "check_against_measurements": {"summary": "Against measurements on dense films and bulk glasses of oxides and oxynitrides, this method's mean error, and its root-mean-square error in a change, were: density 1% low and 5% (45 cases); Young's modulus 18% low and 21% (29 cases); index 1% high and 3% (34 cases); dielectric constant κ 3% low and 37% (76 cases); Tauc gap 13% low and 23% (31 cases, and 1 with no value). Over amorphous materials of all sorts, they were 1% high and 2% for 50 bond lengths, and 1% high and 13% for 53 coordination numbers. No formation energy or thermal conductivity was compared.", "properties": {"density": {"bar": "met", "least_change_taken_as_resolved": "12%"}, "Young's modulus": {"bar": "missed, with an error in a change of 21% (23% among films), against a bar of 11% and 64% for predicting no change", "least_change_taken_as_resolved": "26%"}, "refractive index": {"bar": "missed, with an error in a change of 4.1% among films, against a bar of 3.5% and 19% for predicting no change", "least_change_taken_as_resolved": "7%"}, "dielectric constant κ": {"bar": "missed, with an error in a change of 37% (45% among films), against a bar of 15% and 90% for predicting no change", "least_change_taken_as_resolved": "57%"}, "Tauc gap": {"bar": "missed, with an error in a change of 23%, against a bar of 9% and 39% for predicting no change", "least_change_taken_as_resolved": "26%"}, "mean bond length": {"bar": "missed, with an error in a change of 2.7% among films, against a bar of 2% and 22% for predicting no change", "least_change_taken_as_resolved": "4%"}, "mean coordination number": {"bar": "missed, with an error in a change of 13% (15% among films), against a bar of 10% and 69% for predicting no change", "least_change_taken_as_resolved": "17%"}}}, "atoms_in_the_cell": {"Al": 20, "Hf": 17, "O": 64}, "density_g_per_cm3": 6.56, "youngs_modulus_gpa": 161.168, "mean_coordination": 5.541, "mean_bond_length_angstrom": 1.973, "formation_energy_ev_per_atom": -3.463, "bulk_modulus_gpa": 120.14, "shear_modulus_gpa": 63.133, "failures": [], "structure_from_the_learned_potential": {"cubic_cell_side_angstrom": 10.522, "positions_angstrom": {"Al": [[5.653, 8.966, 10.2], [8.004, 8.628, 8.629], [10.062, 8.96, 4.662], [8.291, 1.74, 3.146], [10.174, 4.121, 3.002], [8.373, 6.496, 5.705], [5.25, 8.124, 2.446], [1.746, 0.6, 5.21], [8.204, 3.59, 0.74], [1.609, 8.504, 2.781], [9.9, 3.923, 6.0], [1.113, 2.857, 1.109], [9.474, 1.484, 9.953], [4.811, 3.622, 7.973], [3.397, 2.095, 10.509], [9.439, 6.243, 10.119], [0.706, 6.479, 4.6], [7.171, 9.764, 3.827], [1.497, 10.436, 0.179], [0.305, 10.176, 8.072]], "Hf": [[3.455, 8.668, 5.047], [4.89, 5.773, 0.235], [1.625, 4.644, 8.685], [2.196, 7.578, 9.944], [4.114, 0.343, 2.768], [8.81, 0.57, 6.272], [2.792, 3.884, 5.683], [7.493, 5.152, 8.185], [7.524, 6.327, 2.146], [8.918, 9.281, 1.361], [5.417, 3.276, 2.531], [3.545, 0.182, 7.712], [2.8, 5.557, 2.716], [6.173, 2.275, 5.698], [6.318, 1.469, 8.909], [4.798, 7.178, 7.687], [5.698, 5.531, 4.82]], "O": [[2.114, 3.408, 10.228], [8.965, 4.828, 1.931], [4.997, 1.757, 3.955], [6.292, 8.297, 8.356], [4.471, 6.985, 5.643], [5.333, 9.419, 3.897], [8.602, 4.691, 9.809], [3.076, 3.683, 7.746], [0.839, 4.158, 6.924], [2.364, 10.161, 3.498], [7.598, 9.448, 10.188], [5.389, 5.362, 8.772], [9.832, 2.446, 3.193], [8.041, 0.133, 2.468], [10.017, 2.829, 0.432], [1.064, 6.716, 2.847], [4.882, 4.151, 6.215], [9.864, 7.323, 5.399], [7.276, 8.363, 2.629], [0.005, 0.075, 5.18], [2.673, 0.748, 9.519], [7.3, 2.644, 2.033], [7.81, 2.049, 10.089], [4.219, 7.842, 9.665], [9.261, 9.401, 7.627], [7.032, 0.761, 7.16], [9.936, 1.183, 8.308], [10.305, 8.994, 2.883], [10.219, 4.896, 4.551], [2.189, 5.586, 4.861], [3.44, 7.789, 3.085], [5.47, 6.337, 2.919], [7.619, 6.167, 4.182], [5.136, 10.443, 9.23], [4.749, 1.774, 7.195], [10.157, 0.066, 0.303], [8.54, 6.959, 8.775], [6.614, 3.738, 4.35], [2.786, 6.254, 8.368], [0.622, 6.141, 9.81], [4.07, 4.357, 3.905], [1.313, 4.115, 2.32], [3.003, 6.381, 0.83], [1.884, 8.921, 1.039], [8.963, 7.26, 0.933], [8.849, 5.12, 6.748], [4.5, 1.789, 1.421], [4.917, 9.555, 1.367], [6.028, 7.351, 0.75], [8.305, 9.298, 5.085], [7.414, 1.035, 4.599], [4.077, 4.347, 1.424], [1.972, 2.314, 4.974], [3.641, 8.754, 7.207], [1.177, 9.186, 9.207], [3.503, 0.094, 5.578], [6.732, 6.366, 6.596], [8.935, 2.515, 5.999], [1.472, 8.254, 4.847], [1.605, 0.257, 7.061], [6.686, 3.323, 7.746], [1.98, 1.334, 1.25], [4.831, 2.762, 9.571], [6.578, 4.776, 1.007]]}}, "structure_relaxed_by_dft": {"cubic_cell_side_angstrom": 10.519, "positions_angstrom": {"Al": [[5.637, 8.956, 10.18], [7.989, 8.628, 8.625], [10.069, 8.957, 4.67], [8.282, 1.735, 3.145], [10.173, 4.113, 3.012], [8.363, 6.506, 5.71], [5.247, 8.125, 2.43], [1.749, 0.6, 5.212], [8.208, 3.592, 0.741], [1.602, 8.503, 2.781], [9.876, 3.915, 5.999], [1.13, 2.856, 1.12], [9.474, 1.489, 9.942], [4.827, 3.616, 7.968], [3.412, 2.096, 10.503], [9.446, 6.249, 10.105], [0.705, 6.47, 4.608], [7.161, 9.758, 3.823], [1.506, 10.43, 0.183], [0.308, 10.169, 8.061]], "Hf": [[3.46, 8.663, 5.04], [4.877, 5.763, 0.232], [1.632, 4.628, 8.674], [2.187, 7.569, 9.939], [4.098, 0.356, 2.751], [8.8, 0.563, 6.272], [2.811, 3.882, 5.674], [7.486, 5.154, 8.187], [7.521, 6.322, 2.142], [8.911, 9.282, 1.363], [5.42, 3.275, 2.53], [3.551, 0.187, 7.702], [2.809, 5.571, 2.722], [6.207, 2.293, 5.701], [6.325, 1.459, 8.913], [4.777, 7.166, 7.68], [5.703, 5.539, 4.817]], "O": [[2.126, 3.405, 10.232], [8.957, 4.822, 1.948], [5.004, 1.752, 3.945], [6.277, 8.28, 8.385], [4.465, 6.972, 5.637], [5.325, 9.414, 3.884], [8.594, 4.703, 9.818], [3.093, 3.693, 7.734], [0.821, 4.142, 6.93], [2.358, 10.148, 3.502], [7.588, 9.474, 10.178], [5.394, 5.351, 8.768], [9.827, 2.438, 3.208], [8.017, 0.136, 2.456], [10.03, 2.823, 0.434], [1.06, 6.719, 2.856], [4.908, 4.142, 6.209], [9.865, 7.317, 5.401], [7.272, 8.359, 2.624], [0.004, 0.078, 5.194], [2.669, 0.753, 9.519], [7.301, 2.644, 2.03], [7.814, 2.063, 10.091], [4.206, 7.83, 9.66], [9.255, 9.39, 7.628], [7.029, 0.747, 7.165], [9.914, 1.174, 8.287], [10.293, 9.0, 2.884], [10.223, 4.889, 4.559], [2.193, 5.595, 4.879], [3.433, 7.775, 3.08], [5.456, 6.334, 2.914], [7.613, 6.181, 4.183], [5.116, 10.437, 9.219], [4.764, 1.78, 7.192], [10.16, 0.067, 0.293], [8.535, 6.963, 8.77], [6.623, 3.748, 4.33], [2.807, 6.244, 8.367], [0.633, 6.135, 9.787], [4.075, 4.359, 3.918], [1.313, 4.118, 2.325], [2.999, 6.383, 0.835], [1.876, 8.911, 1.041], [8.956, 7.263, 0.924], [8.831, 5.119, 6.739], [4.52, 1.789, 1.407], [4.906, 9.556, 1.354], [6.014, 7.348, 0.744], [8.301, 9.286, 5.082], [7.412, 1.022, 4.593], [4.069, 4.345, 1.436], [1.978, 2.315, 4.967], [3.648, 8.753, 7.192], [1.187, 9.185, 9.198], [3.507, 0.093, 5.573], [6.727, 6.375, 6.604], [8.855, 2.532, 6.001], [1.468, 8.263, 4.842], [1.611, 0.269, 7.064], [6.695, 3.314, 7.763], [2.008, 1.328, 1.27], [4.834, 2.763, 9.566], [6.567, 4.775, 1.013]]}}, "run_times": ["melt and quench on the learned potential PET-MAD-S 1.6 (with VASP's single points, to correct its pressure), 6 runs (98 to 101 atoms): 3,784 to 8,067 s each on 4 vCPUs (AMD EPYC, Intel Xeon).", "r²SCAN+rVV10 relaxation in VASP, 6 runs (98 to 101 atoms): 325 to 1,130 s each on 16 vCPUs (AMD EPYC, Intel Xeon).", "r²SCAN response to a field in VASP, 4 runs (98 to 101 atoms): 1,014 to 2,770 s each on 16 vCPUs (AMD EPYC, Intel Xeon).", "r²SCAN+rVV10 force constants in VASP, 4 runs (98 to 101 atoms): 543 to 718 s each on 16 vCPUs (AMD EPYC, Intel Xeon).", "r²SCAN+rVV10 elastic constants in VASP, 6 runs (98 to 101 atoms): 712 to 1,815 s each on 16 vCPUs (AMD EPYC, Intel Xeon).", "HSE06 levels in VASP, 4 runs (98 to 101 atoms): 159 to 242 s each on 16 vCPUs (AMD EPYC).", "r²SCAN optical spectrum in VASP, 4 runs (98 to 101 atoms): 564 to 756 s each on 16 vCPUs (AMD EPYC)."]}